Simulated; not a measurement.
{"formula": "K3ScV2O8", "space_group": "P-3m1", "property": "Seebeck coefficient against doping and temperature", "of": {"carriers": "electrons"}, "method": {"name": "Boltzmann equation at a constant relaxation time, on r²SCAN's bands with spin–orbit coupling", "program": "The DFT code and BoltzTraP2 26.3.1", "known_error": "In our only tests with gaps over 1 eV in r²SCAN, on three oxides and TiCoSb, whose gaps reach 2.2 eV, it fell short of all 14 measured coefficients, typically by a third."}, "notes": ["BoltzTraP2 interpolated the bands from 118 k-points that symmetry leaves distinct, and misses further points near the edges by about 2 meV.", "Each mass is that of one parabolic band with as many electrons and the same conductivity or Seebeck coefficient.", "The values without an axis are for grains of all orientations side by side.", "While one sign of carrier conducts, the coefficient depends on how the relaxation time changes with energy, and not on its length. The second set of values has scattering in proportion to the density of states, which in doped crystals missed measurements by more, nearly always falling short, and sometimes had the wrong sign.", "Doping only moves the Fermi level in the static crystal's bands, which is crude at 10²¹ per cm³. Phonon drag and polarons are left out, and whether the crystal can be so doped or so heated isn't calculated.", "The remaining notes are on the crystal's structure and ground state.", "In a chromate or an alkali metal's vanadate, the gap in r²SCAN can be too wide, as four were by 15 to 23% in our tests."], "caution": "Some of these results are doubtful; see the notes after them.", "structure": {"cell": {"a": 5.755, "c": 7.422}, "sites": [["K", "1a", 0, 0, 0], ["K", "2d", "1/3", "2/3", 0.317], ["Sc", "1b", 0, 0, 0.5], ["V", "2d", "1/3", "2/3", 0.7502], ["O", "2d", "1/3", "2/3", 0.9718], ["O", "6i", 0.1704, 0.8296, 0.6681]], "relaxed_in": "r²SCAN", "starting_structure": "a measured one from the Crystallography Open Database"}, "values": {"net_doping_per_cm3": [1e+18, 1e+19, 1e+20, 1e+21], "seebeck_coefficient_microvolt_per_K": {"300 K": [-614, -417, -228, -81], "600 K": [-711, -513, -317, -138], "900 K": [-761, -562, -365, -175]}, "seebeck_coefficient_with_scattering_by_density_of_states_microvolt_per_K": {"300 K": [-531, -335, -158, -44], "600 K": [-641, -443, -250, -86], "900 K": [-700, -501, -305, -123]}, "seebeck_coefficient_by_axis_microvolt_per_K": {"a": {"300 K": [-619, -422, -234, -86], "600 K": [-718, -519, -324, -143], "900 K": [-766, -567, -370, -179]}, "c": {"300 K": [-587, -389, -197, -29], "600 K": [-660, -462, -265, -80], "900 K": [-708, -510, -312, -124]}}, "conductivity_over_relaxation_time_1e18_per_ohm_m_s": {"300 K": [0.017, 0.17, 1.6, 14], "600 K": [0.014, 0.14, 1.4, 12], "900 K": [0.012, 0.12, 1.1, 10]}, "conductivity_over_relaxation_time_by_axis_1e18_per_ohm_m_s": {"a": {"300 K": [0.021, 0.21, 2.1, 19], "600 K": [0.019, 0.19, 1.8, 17], "900 K": [0.016, 0.16, 1.6, 14]}, "c": {"300 K": [0.0077, 0.077, 0.72, 3.7], "600 K": [0.0047, 0.047, 0.44, 2.8], "900 K": [0.003, 0.03, 0.29, 2.1]}}, "fermi_level_above_the_conduction_band_bottom_eV": {"300 K": [-0.11, -0.05, 0.01, 0.13], "600 K": [-0.29, -0.17, -0.05, 0.1], "900 K": [-0.5, -0.32, -0.14, 0.06]}, "conductivity_mass_in_electron_masses": {"300 K": [1.7, 1.7, 1.7, 2.1], "600 K": [2.0, 2.0, 2.0, 2.3], "900 K": [2.4, 2.4, 2.5, 2.7]}, "seebeck_mass_in_electron_masses": {"300 K": [2.5, 2.6, 2.6, 2.8], "600 K": [2.7, 2.7, 2.7, 2.7], "900 K": [2.6, 2.6, 2.6, 2.6]}, "highest_power_factor_over_relaxation_time_1e10_W_per_m_K2_s": {"300 K": 11, "600 K": 23, "900 K": 32}, "doping_at_that_power_factor_per_cm3": {"300 K": 4e+20, "600 K": 7e+20, "900 K": 1e+21}, "seebeck_coefficient_at_that_power_factor_microvolt_per_K": {"300 K": -134, "600 K": -162, "900 K": -175}, "gap_of_these_bands_eV": 3.51}, "ground_state": {"method": "r²SCAN", "program": "dft", "energy_above_hull_meV_per_atom": 0, "magnetic_order": "none"}, "notes_on_the_results": {"notes": ["The bands have a gap of 3.51 eV, against a gap of 3.52 eV without spin–orbit coupling.", "Within 0.3 eV of their bottom, the conduction bands have minima at Γ (one valley) and at Γ (one valley, 0.02 eV higher).", "The highest power factor is sought among the dopings of 10¹⁷ to 10²¹ per cm³ that give the coefficient the carriers' own sign, and leave the Fermi level within 0.5 eV of the gap. At 900 K it is still rising at one of those limits."]}, "run_times": {"this_property": ["r²SCAN+SOC single point with band energies, 2 runs (14 atoms, 48 k-points): 8 s (bands at 31 k-points) and 40 s (bands at 127 k-points) on 16 vCPUs.", "BoltzTraP2, band interpolation and Boltzmann transport (14 atoms, 12 bands, 118 irreducible k-points): 4 s on 4 vCPUs (AMD EPYC).", "BoltzTraP2, band interpolation and search for valleys (14 atoms, 12 bands, 118 irreducible k-points): 2 s on 4 vCPUs (AMD EPYC).", "Together these used 13 vCPU-minutes."]}}